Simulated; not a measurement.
{"step": "Rh(C2H4)2(Cp)* → Rh(C2H4)(Cp)* + C2H4*", "covered_by": "(Cp)*, 3 in the cell, or 1.9 a nm²", "abbreviations": {"Cp": "cyclopentadienyl, C5H5"}, "face": "Rh(111)", "about": "Part of a network of reactions for the thermal atomic layer deposition of Rh on itself. The slab was cut from the crystal at rev-vdW-DF2's lattice (a = 3.811 Å), and is 6.6 Å thick, with its lowest 50% of atoms held. In rev-vdW-DF2's tests of this slab with Cl, CO and an adatom, a finer k-mesh than the energies' moved an energy of adsorption by up to 0.01 eV (0.6%), a wider cell (where the site was the same) by 0.04 eV (2.1%), and more held layers by 0.06 eV (3.0%), where the percentages are of those energies' mean size. The clean slab has no moment in rev-vdW-DF2, but r²SCAN+rVV10 has a magnetic state that is 3 meV an atom lower, which isn't used.", "method": "Plane-wave PAW DFT in our DFT code. rev-vdW-DF2 made the structures and vibrations, from starts that learned potentials proposed, and r²SCAN+rVV10, optB88-vdW and RPBE are single points on those structures. optB88-vdW is close kin to rev-vdW-DF2, so their agreement shows little. RPBE has no dispersion, so it binds large fragments too weakly, to the slab and to each other. A star marks what is adsorbed. Energies are electronic, with no zero-point energy unless they say so. PET-MAD ran with D3 dispersion. The slab is Rh100, with its lowest 50 atoms held, in a cell of 1.57 nm² by 27.5 Å, with a dipole correction. Its k-mesh is 2×2 shifted for structures and 3×3 for energies, which are extrapolated from a Gaussian smearing of 0.2 eV. Each energy had a search for lower electronic states. rev-vdW-DF2's also tested for a magnet, and the other methods have spin only where it found one. In a bond or a structure the slab's atoms are marked (s) and the layer's (l), and z is from the slab's highest atom under the layer alone. Atoms count as bonded within 1.22 times the sum of their covalent radii plus 0.1 Å, and hollows of different stacking aren't told apart. Wavenumbers are with the slab held still, so by the reduced mass the stretch of a bond to one of its atoms is too low, by up to about half where that atom is much the lighter. The layer is held still too, so the stretch of a heavy atom's bond to one of its light atoms can be several times too low. The layer's copies are spectators, and whatever the equation names is added to them. Every structure has that same count, which stay whole on the slab but are arranged anew, and its energy is taken against the layer alone, as its own search arranged it, which needn't be the lowest way. What is added can squeeze the spectators into the rest of a small cell, which can cost more than on a wide face at this coverage. Only a metal atom that is added, bare or in a complex, may bond to spectators, and not if one of its ligands is their like. Any other bond to one counts as another species, and so as another step. Whether such a layer would form, or last at a process's temperature, isn't tested here. Each reactant and product is at its lowest found, in a cell of its own with the whole layer. But Rh(C2H4)2(Cp)* was sought by landing the free molecule, so a lower form may lie behind a barrier. A path may pass through such a form, and the values still count from the given one.", "the_layer_alone_in_rev-vdW-DF2": {"copies_by_their_bonds": {"C to 1 Rh (×5)": 3}}, "search": "The learned potential PET-MAD began 32 scans, tried tops in 112 further arrangements of the spectators, and refined the lowest. DFT tried 4 of its lowest paths, and a lower one may exist. Moves between sites, of the spectators too, are taken to be faster than the step.", "known_errors": ["Against 15 barriers of small molecules on Ru, Rh, Ir and NiAl, derived from measurements (three are those of functionals that match molecular beams, one of them RPBE), the mean absolute error was 0.41 eV (46% of the mean size) in rev-vdW-DF2, 0.50 (55%) in r²SCAN+rVV10, 0.35 (39%) in optB88-vdW and 0.16 (18%) in RPBE. On average rev-vdW-DF2 put the 7 from the gas 0.56 eV (77%) too low, the 5 splittings on the surface 0.29 eV (31%) too low and the 3 recombinations 0.28 eV (22%) too high. In rev-vdW-DF2, 29 differences between them of over 0.2 eV (0.87 on average) were 58% off, and 86% had the right sign. So rev-vdW-DF2 missed our pass mark (0.2 eV and 25%, with differences under 50% off and 85% right in sign). RPBE met it. Trends between faces are barely tested. No measured case had a halogen, a precursor or a large ligand, or was on Mo or a silicide.", "In all 26 whole reactions that were checked against tabulated enthalpies (of metal halides, carbonyls and RuO₄), all four methods put the way from the gaseous precursor to the film too far uphill, by a mean 1.6 to 1.9 eV a molecule (47% to 57% of the mean size). Their spread doesn't show this error, and how it's shared among the steps is unknown.", "That check is of clean faces. Among spectators only two values were checked, water's binding among O on Ru and CO's barrier to burning among O on Rh (with 0.44 of a layer, against the measured 0.5), and the mean absolute error was 0.18 eV (20% of the mean size) in rev-vdW-DF2, 0.33 (37%) in r²SCAN+rVV10, 0.18 (21%) in optB88-vdW and 0.27 (30%) in RPBE. These are too few for a pass.", "A lower arrangement may exist. A fragment that is no step's reactant has seldom had such a start.", "Of 161 random states and tops on covered faces, a search twice as long from another seed found one lower by over 0.1 eV for 29 (18%), by 1.12 eV at most, and only a higher one for 25. It found one for 1 of the 2 that had none.", "In 14 random cases with no spin in the narrower cells, VASP's r²SCAN+rVV10 gave the saddles' heights over their two ends within 0.008 eV of this program's on average (1.0% of their mean size), and 0.04 eV at worst."], "outcome": "On the lowest proposed path DFT couldn't converge this step's saddle, so the barrier is only an estimate, which may be too high or too low. The top is no stationary point: DFT relaxed it with its reacting coordinates held where PET-MAD's path was highest, and with springs on any other bond within the adsorbate that was about to part. ", "top_above_the_reactants_eV": {"clean": {"r²SCAN+rVV10": 1.58, "optB88-vdW": 1.51, "RPBE": 1.5}}, "top_above_the_free_molecule_eV": {"clean": {"r²SCAN+rVV10": -0.19, "optB88-vdW": 0.13, "RPBE": 1.76}}, "in_rev-vdW-DF2": {"apart": {"Rh(C2H4)2(Cp)*": "C to 1 Rh (×4)"}, "at_the_top": {"bonds_to_the_slab_Å": {"C14–Rh(s)": [2.18], "C16–Rh(s)": [2.25], "C18–Rh(s)": [2.18], "C22–Rh(s)": [2.17]}, "own_bonds_Å": {"C2–C5": 1.33, "Rh1–C8": 2.09, "Rh1–C11": 2.09, "C8–C11": 1.42, "Rh1–C14": 2.43, "Rh1–C16": 2.29, "C14–C16": 1.46, "Rh1–C18": 2.36, "C16–C18": 1.49, "Rh1–C20": 2.05, "C18–C20": 1.48, "Rh1–C22": 2.5, "C14–C22": 1.49, "C20–C22": 1.49}, "bader_charge_e": -0.2, "bader_charges_e": {"Rh1": 0.31, "C2": -0.06, "C5": -0.05, "C8": -0.1, "C11": -0.11, "C14": -0.13, "C16": -0.17, "C18": -0.12, "C20": -0.06, "C22": -0.08}, "work_function_eV": {"the_layer_alone": 4.02, "with_it": 3.96}, "to_the_nearest_spectators_Å": ["H21–H(l) 1.93", "H21–H(l) 2.16", "H19–H(l) 2.39"]}}, "notes": ["In RPBE the reactant lies above the free molecule at this structure, so barriers and rates from that state mean little there."], "doubts": ["The barrier to getting through the layer from the gas has no estimate here, and may be what limits this step."], "run_times": ["a search for a fragment's layers with the learned potential PET-MAD (160 atoms): 1,438 s on 16 vCPUs (AMD EPYC).", "anneals by molecular dynamics, and relaxations with a learned potential, and not DFT (130 atoms): 100 s on one shared H100.", "relaxations with a learned potential, and not DFT (130 atoms): 1 s on one shared H100.", "rev-vdW-DF2 relaxation of a slab in our DFT code, 4 runs (130 atoms): 118 to 147 s each on 16 vCPUs (AMD EPYC).", "rev-vdW-DF2 single point on a slab in our DFT code, with a search for lower electronic states, 4 runs (130 to 153 atoms): 163 to 2,252 s each on 16 vCPUs (AMD EPYC, Intel Xeon).", "a search for a fragment's poses with the learned potential PET-MAD (123 atoms): 1,338 s on 16 vCPUs (AMD EPYC).", "a search for a step's saddles with the learned potential PET-MAD, 2 runs (123 to 153 atoms): 4,425 to 6,906 s each on 16 vCPUs (AMD EPYC, Intel Xeon).", "a search for a fragment's poses among spectators with the learned potential PET-MAD (153 atoms): 494 s on 16 vCPUs (Intel Xeon).", "rev-vdW-DF2 search for a saddle and its ends in our DFT code, with the learned potential PET-MAD choosing the steps (153 atoms): 14,801 s on 16 vCPUs (Intel Xeon).", "r²SCAN+rVV10 single point on a slab in our DFT code, with a search for lower electronic states, 2 runs (130 to 153 atoms): 662 to 820 s each on 16 vCPUs (AMD EPYC, Intel Xeon).", "optB88-vdW single point on a slab in our DFT code, with a search for lower electronic states, 2 runs (130 to 153 atoms): 238 to 278 s each on 16 vCPUs (Intel Xeon).", "RPBE single point on a slab in our DFT code, with a search for lower electronic states, 2 runs (130 to 153 atoms): 123 to 201 s each on 16 vCPUs (AMD EPYC, Intel Xeon).", "rev-vdW-DF2 force constants of an adsorbate by finite differences in our DFT code, 4 runs (153 atoms): 1,714 to 4,399 s each on 16 vCPUs (AMD EPYC, Intel Xeon)."]}